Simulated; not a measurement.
{"formula": "HfSe3", "space_group": "P2_1/m", "property": "core-level shift in X-ray photoemission", "of": {"line": "Hf 4f", "reference": "hafnium, in space group 194"}, "method": {"name": "r²SCAN without spin–orbit coupling, with a core electron taken out of one atom in a supercell of 32 atoms, and the valence electrons relaxed (ΔSCF). Our own script subtracts the reference crystal's result", "program": "VASP 6.6.1, with our DFT code and pydefect 0.10.1 for a charged supercell's images", "known_error": "In our tests on 31 lines of mostly covalent crystals with a gap and no oxygen or halogen, it missed the measured shifts by 0.3 eV on average, usually too high, and by about 0.9 in diamond, AlN and ZnS, while in ionic oxides most shifts were about 1 eV too high."}, "notes": ["The hole leaves the supercell charged. The screening part includes a correction of +0.24 eV for its periodic images, with the electrons' permittivity of 6.2 to 12.0 that our DFT code gives in r²SCAN.", "Counted from the valence band's top, as the known error's measurements of such crystals are too, a shift tells as much of that top as of the atom's charge. Counted from the Fermi level, as most spectra are, the line would lie higher by up to that top's real distance from the conduction band. The top is r²SCAN's, whose error differs between kinds of state, so a small shift between two crystals with unlike tops may be the functional's.", "A positive shift is a higher binding energy than the reference's. The initial-state part is from the level's depth in the ground state, and the screening part is positive where the hole is screened less well than in the reference. Satellites, vibrations and surfaces are left out.", "The level's depth is from the crystal's own cell, and the screening part from two runs of the supercell with the same settings, with the hole and without. There the hole's atom is a species of its own, and the others may have softer PAW files.", "The reference was calculated at its measured structure.", "The remaining notes are on the crystal's structure and ground state.", "With spin–orbit coupling a gap in r²SCAN+rVV10 is usually too narrow, so it needn't be nearer the real one than the gap without."], "caution": "The crystal's structure or ground state is in some doubt; see the notes after the results.", "values": {"binding_energy_from_the_valence_band_top_eV": 15.29, "binding_energy_shift_eV": 1.09, "initial_state_part_eV": 0.46, "screening_part_eV": 0.63, "counted_from": "the valence band's top", "reference_counted_from": "the Fermi level"}, "structure": {"cell": {"a": 5.404, "b": 3.726, "c": 9.463, "beta": 97.66}, "sites": [["Hf", "2e", 0.2139, 0.25, 0.3435], ["Se", "2e", 0.047, 0.25, 0.8259], ["Se", "2e", 0.6118, 0.25, 0.8307], ["Se", "2e", 0.7372, 0.25, 0.4469]], "relaxed_in": "r²SCAN+rVV10", "starting_structure": "a calculated one from the Materials Project"}, "ground_state": {"method": "r²SCAN+rVV10", "program": "our DFT code", "energy_above_hull_meV_per_atom": 0, "magnetic_order": "none"}, "notes_on_the_results": {"notes": ["The remaining notes are on the crystal's structure and ground state.", "At its size, the gap in r²SCAN+rVV10 is typically 20 to 40% too narrow, by our tests, and can be under half the real one."]}, "run_times": {"this_property": ["Our DFT code, r²SCAN DFPT permittivity and Born charges with their ground state (8 atoms, 180 k-points, 1,728-point k-mesh for the field's response in a reduced basis): 15 min on 16 vCPUs (AMD EPYC).", "pydefect, image-charge correction: 2 s on 4 vCPUs (Intel Xeon).", "Its runs, timed or not, include those on its reference."]}}